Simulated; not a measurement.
{"material": "amorphous SiO₂/largely crystalline HfO₂ with an oxide layer of Ti, at 3.6×10¹⁴ cations/cm²", "family": "thinner and thicker dipole layers between amorphous silica and largely crystalline hafnia", "design": {"dopant": "Ti", "codopant": null, "share": 50, "cations": 4}, "added_cations_1e14_per_cm2": {"Ti": 3.63}, "method": "Learned potentials made this structure. NEP89 quenched the two films, and PET-MAD relaxed them, and then, with every mass set to 25 u, melted the middle of the stack at 5000 K, held it at 3200 K for 4.5 ps, cooled it to 1400 K in 9 ps and then to 100 K, and relaxed it. r²SCAN at 500 eV (PAW, Γ point, dipole correction) then relaxed it for up to 12 steps, towards 0.12 eV/Å. Atoms tagged 0 stayed where the potentials put them, and those tagged 2 moved as one body. The undoped stacks' and crystalline oxides' values were calculated beforehand in the DFT code, with the same PAW files. A threshold shift is the vacuum step of a blank, which is the same stack with a layer of HfO₂, less this stack's. The blank's layer has as many cations as this one. What HSE06 adds to the blank is taken from a blank with eight. No cell was tested for whether bonds still join the silica to the hafnia.", "check_against_measurements": "At this dose the method failed its check. With La, Al and Y, mean shifts from the blank were 0.165 V off, where predicting no shift gives 0.166, though the three came out in the measured order. From the stack with no layer, which wasn't the check's zero, they were 0.05 V off. The measured values were interpolated or scaled from other doses, and the other elements and quantities are unchecked at this one. Measured with Ti alone, in other stacks: about +0.25 V for 1 nm of its oxide (Maeng et al., Applied Physics Letters 96, 082905, 2010).", "limits": "There is no silicon channel, gate metal or fixed charge, and the layer was put at the interface by hand. The potentials have no explicit long-range electrostatics. PET-MAD's energies favour large dipoles more than r²SCAN's do, so it probably exaggerates differences between layers. The slab's free faces can set its gap. The melt's height is fixed by an assumed volume for each oxide, which the added thickness mostly repeats.", "note": "This is one small glass. Its step scatters from glass to glass by 0.6 to 1.2 V, depending on the layer, so only the mean of many is a prediction. A state's shares are as the DFT code divides it among the atoms, and another division would give other shares.", "zero_of_the_shifts": "The blank only adds HfO₂ to HfO₂, which should shift nothing, yet its vacuum step lies 0.21 ± 0.05 V from that of the stack with no layer, for an unknown cause. So the zero of these shifts is unsure by about that much, and those from the blank were mostly more negative than the measured ones. This layer's mean shift is negative from the blank and positive from the stack with no layer, so the calculation doesn't show which way it moves a threshold.", "threshold_shift_of_all_cells_V": {"mean": -0.083, "standard_error": 0.065, "cells": 126, "mean_from_the_stack_with_no_layer": 0.122}, "r2SCAN": {"vacuum_step_hafnia_less_silica_eV": -1.435, "slab_gap_eV": 3.29, "highest_filled_state_shares": {"O": 0.95, "Si": 0.0, "Hf": 0.05, "Ti": 0.0}, "lowest_empty_state_shares": {"O": 0.18, "Si": 0.0, "Hf": 0.05, "Ti": 0.78}, "threshold_shift_V": 0.047, "largest_force_left_eV_per_angstrom": 0.096, "dopants": {"Ti": {"effective_coordination_number": 3.92, "oxygen_bond_angstrom": 1.849, "share_of_its_oxygens_on_Si": 0.27, "share_of_its_oxygens_on_Hf": 0.67}}, "Si_O_Si_bridges": 43, "oxygens_on_one_Si": 10, "O_O_bonds": 0}, "structure_from_the_learned_potentials": {"cell_angstrom": [10.5, 10.5, 28.0], "elements": "O O Si O Si O O O O O Si Si O O O O O O O Si O O Si O O O O O Si O O O O Si O Si O Si O O Si O O O Si O O O Si O Si Si Si Si Si O O O O O O O O O Si Si Si Si O Si O Si O O O Hf O O O O O O O Hf Hf O O O O O Hf Hf O O O O O O Hf Hf O O Hf O Hf O O Hf Hf O Hf Hf O O Hf O Hf O O Hf O O O O O O Hf O Hf O O Hf O O O Hf O Hf Hf O O Hf Hf O O Ti Ti Ti O O O O O O O Ti", "tags": "111011001000011111000100110010101011101010011011010000000011000001111111212212121112222111212211112111111221122112221222212122221122111211222112111111111111", "positions_angstrom": [[3.558, 0.49, 14.836], [10.325, 3.731, 9.372], [2.104, 0.591, 9.585], [2.556, 7.418, 8.785], [0.894, 3.091, 13.549], [0.172, 3.203, 12.106], [2.048, 0.667, 7.958], [3.734, 3.728, 6.024], [1.702, 9.553, 9.903], [0.396, 8.59, 7.74], [4.088, 7.032, 8.435], [5.14, 9.681, 6.906], [4.251, 5.845, 7.347], [4.58, 1.971, 12.61], [4.66, 10.054, 12.058], [0.142, 2.477, 14.884], [0.132, 7.461, 10.016], [8.562, 4.646, 14.295], [7.866, 5.01, 7.635], [4.957, 4.532, 6.709], [5.914, 10.472, 8.107], [8.162, 0.005, 9.462], [1.022, 4.642, 8.598], [4.654, 8.32, 7.645], [6.223, 1.408, 10.582], [6.161, 8.927, 10.154], [7.579, 8.41, 7.936], [7.849, 2.363, 8.375], [10.36, 2.655, 10.598], [9.134, 9.117, 5.864], [0.978, 1.545, 10.231], [1.551, 3.405, 7.686], [7.279, 4.306, 9.967], [1.189, 8.236, 9.088], [7.994, 8.953, 14.87], [0.411, 6.14, 10.898], [4.955, 7.523, 12.077], [7.139, 3.821, 8.455], [1.213, 6.538, 12.215], [9.204, 5.132, 5.492], [3.577, 1.829, 13.88], [6.347, 9.361, 5.83], [3.873, 10.435, 6.232], [1.538, 5.314, 9.974], [4.333, 8.743, 12.936], [7.524, 7.031, 5.749], [7.304, 6.815, 10.869], [9.233, 10.315, 17.028], [2.306, 0.413, 6.374], [3.568, 1.014, 10.209], [7.704, 5.474, 6.087], [7.001, 9.549, 8.93], [0.225, 5.644, 5.88], [2.143, 3.384, 6.144], [7.676, 8.526, 6.311], [5.615, 3.677, 7.926], [6.231, 4.824, 5.68], [2.024, 1.841, 5.641], [4.96, 6.605, 9.699], [8.861, 2.066, 10.803], [0.423, 7.21, 5.424], [0.58, 5.734, 7.474], [1.295, 9.807, 5.709], [1.266, 4.502, 5.315], [0.193, 8.676, 6.149], [5.849, 7.464, 10.741], [7.84, 5.312, 11.086], [7.708, 1.52, 9.823], [9.455, 5.471, 11.197], [7.06, 5.068, 13.898], [2.119, 2.087, 13.255], [4.794, 0.991, 11.302], [9.34, 6.932, 20.85], [2.031, 2.48, 17.678], [7.59, 9.685, 22.623], [5.843, 8.396, 22.244], [0.584, 0.21, 18.938], [2.344, 4.412, 20.66], [4.037, 0.431, 18.956], [4.094, 2.002, 22.682], [8.05, 1.766, 15.611], [5.576, 6.272, 16.547], [5.941, 4.258, 14.701], [9.346, 3.153, 22.248], [0.592, 0.568, 21.149], [5.848, 4.404, 20.663], [0.596, 2.002, 22.677], [6.055, 8.675, 16.972], [2.778, 8.567, 13.405], [0.684, 8.127, 18.737], [9.341, 8.397, 22.242], [9.22, 9.098, 18.675], [4.087, 9.686, 22.618], [7.591, 7.244, 22.67], [9.798, 5.123, 16.796], [3.459, 6.02, 14.382], [2.339, 5.364, 16.833], [7.587, 5.719, 18.995], [7.592, 5.813, 21.144], [4.369, 4.855, 15.736], [7.578, 3.489, 17.464], [3.785, 2.866, 15.132], [3.866, 1.674, 16.913], [7.656, 0.453, 18.975], [2.662, 4.345, 18.487], [4.089, 7.246, 22.67], [4.092, 4.442, 22.616], [9.084, 4.456, 18.54], [0.554, 1.088, 17.161], [0.588, 9.687, 22.614], [4.09, 5.815, 21.144], [0.78, 6.695, 17.213], [4.129, 5.718, 19.045], [7.596, 2.0, 22.685], [4.093, 0.568, 21.156], [0.594, 4.443, 22.611], [5.859, 9.916, 18.547], [5.846, 9.655, 20.665], [2.343, 6.935, 20.846], [5.846, 3.15, 22.25], [2.345, 1.682, 20.862], [1.21, 4.598, 14.058], [5.842, 6.928, 20.853], [4.387, 8.368, 18.852], [2.339, 9.658, 20.66], [9.344, 4.407, 20.66], [2.345, 3.154, 22.246], [5.845, 1.679, 20.868], [2.539, 9.225, 18.615], [0.568, 10.179, 15.347], [9.343, 1.683, 20.864], [7.594, 0.565, 21.157], [0.632, 5.361, 18.934], [4.301, 3.579, 17.485], [5.073, 8.781, 14.395], [2.341, 8.398, 22.239], [9.426, 7.784, 16.991], [5.823, 6.885, 18.422], [0.591, 5.817, 21.138], [7.596, 4.441, 22.618], [9.336, 9.658, 20.663], [9.119, 3.484, 15.687], [2.335, 9.277, 15.27], [0.592, 7.247, 22.666], [0.75, 7.49, 15.085], [9.568, 8.98, 15.626], [1.756, 6.322, 13.912], [6.401, 7.982, 15.288], [7.38, 8.338, 18.972], [2.432, 8.058, 16.882], [6.887, 6.646, 14.171], [9.731, 2.502, 17.714], [2.469, 0.055, 17.016], [7.028, 4.724, 12.334], [5.821, 1.04, 17.157], [7.637, 1.665, 17.308]]}, "structure_after_r2SCAN": {"cell_angstrom": [10.5, 10.5, 28.0], "elements": "O O Si O Si O O O O O Si Si O O O O O O O Si O O Si O O O O O Si O O O O Si O Si O Si O O Si O O O Si O O O Si O Si Si Si Si Si O O O O O O O O O Si Si Si Si O Si O Si O O O Hf O O O O O O O Hf Hf O O O O O Hf Hf O O O O O O Hf Hf O O Hf O Hf O O Hf Hf O Hf Hf O O Hf O Hf O O Hf O O O O O O Hf O Hf O O Hf O O O Hf O Hf Hf O O Hf Hf O O Ti Ti Ti O O O O O O O Ti", "tags": "111011001000011111000100110010101011101010011011010000000011000001111111212212121112222111212211112111111221122112221222212122221122111211222112111111111111", "positions_angstrom": [[3.85, 0.639, 14.799], [10.351, 3.73, 9.394], [2.158, 0.582, 9.586], [2.556, 7.418, 8.785], [1.118, 3.212, 13.529], [0.286, 3.202, 12.136], [2.048, 0.667, 7.958], [3.734, 3.728, 6.024], [1.711, 9.556, 9.902], [0.396, 8.59, 7.74], [4.088, 7.032, 8.435], [5.14, 9.681, 6.906], [4.251, 5.845, 7.347], [4.79, 2.05, 12.553], [4.834, 10.1, 12.074], [0.467, 2.604, 14.914], [0.146, 7.457, 10.018], [8.879, 4.788, 14.312], [7.866, 5.01, 7.635], [4.957, 4.532, 6.709], [5.914, 10.472, 8.107], [8.192, -0.008, 9.436], [1.022, 4.642, 8.598], [4.654, 8.32, 7.645], [6.298, 1.419, 10.528], [6.192, 8.916, 10.152], [7.579, 8.41, 7.936], [7.849, 2.363, 8.375], [10.441, 2.658, 10.625], [9.134, 9.117, 5.864], [1.076, 1.574, 10.248], [1.551, 3.405, 7.686], [7.344, 4.288, 9.976], [1.189, 8.236, 9.088], [8.388, 9.013, 14.896], [0.506, 6.165, 10.914], [5.158, 7.536, 12.125], [7.139, 3.821, 8.455], [1.354, 6.641, 12.183], [9.204, 5.132, 5.492], [3.836, 1.985, 13.862], [6.347, 9.361, 5.83], [3.873, 10.435, 6.232], [1.585, 5.311, 9.963], [4.597, 8.788, 12.967], [7.524, 7.031, 5.749], [7.382, 6.786, 10.779], [9.658, 10.433, 17.063], [2.306, 0.413, 6.374], [3.633, 0.973, 10.219], [7.704, 5.474, 6.087], [7.001, 9.549, 8.93], [0.225, 5.644, 5.88], [2.143, 3.384, 6.144], [7.676, 8.526, 6.311], [5.615, 3.677, 7.926], [6.231, 4.824, 5.68], [2.024, 1.841, 5.641], [4.949, 6.623, 9.719], [8.949, 2.039, 10.796], [0.423, 7.21, 5.424], [0.58, 5.734, 7.474], [1.295, 9.807, 5.709], [1.266, 4.502, 5.315], [0.193, 8.676, 6.149], [5.926, 7.439, 10.717], [7.952, 5.309, 11.065], [7.786, 1.515, 9.808], [9.562, 5.478, 11.228], [7.364, 5.17, 13.917], [2.39, 2.281, 13.229], [4.896, 1.016, 11.278], [9.819, 7.06, 20.883], [2.47, 2.606, 17.713], [8.07, 9.812, 22.657], [6.322, 8.524, 22.277], [1.046, 0.351, 18.969], [2.824, 4.54, 20.694], [4.482, 0.542, 19.003], [4.574, 2.13, 22.716], [8.444, 1.915, 15.659], [5.924, 6.451, 16.538], [6.295, 4.37, 14.79], [9.826, 3.281, 22.282], [1.071, 0.696, 21.183], [6.328, 4.532, 20.697], [1.075, 2.13, 22.71], [6.511, 8.818, 16.977], [3.05, 8.591, 13.449], [1.13, 8.259, 18.786], [9.82, 8.524, 22.276], [9.658, 9.226, 18.712], [4.567, 9.814, 22.651], [8.071, 7.372, 22.704], [10.234, 5.26, 16.834], [3.716, 6.057, 14.34], [2.772, 5.494, 16.886], [8.057, 5.84, 19.016], [8.071, 5.941, 21.177], [4.692, 5.013, 15.743], [8.024, 3.639, 17.503], [4.1, 3.018, 15.11], [4.281, 1.818, 16.882], [8.104, 0.583, 19.004], [3.113, 4.463, 18.525], [4.569, 7.374, 22.703], [4.572, 4.569, 22.649], [9.562, 4.571, 18.584], [0.979, 1.222, 17.197], [1.067, 9.815, 22.648], [4.57, 5.943, 21.177], [1.211, 6.837, 17.263], [4.611, 5.824, 19.068], [8.076, 2.128, 22.718], [4.572, 0.696, 21.189], [1.073, 4.571, 22.645], [6.304, 10.035, 18.574], [6.325, 9.782, 20.699], [2.822, 7.062, 20.879], [6.326, 3.278, 22.284], [2.824, 1.81, 20.895], [1.4, 4.744, 13.997], [6.321, 7.056, 20.887], [4.849, 8.488, 18.87], [2.819, 9.786, 20.693], [9.824, 4.535, 20.694], [2.824, 3.282, 22.279], [6.325, 1.807, 20.902], [2.998, 9.366, 18.648], [0.972, 10.292, 15.393], [9.822, 1.811, 20.898], [8.073, 0.693, 21.19], [1.098, 5.486, 18.974], [4.721, 3.706, 17.466], [5.364, 8.882, 14.415], [2.82, 8.526, 22.273], [9.851, 7.909, 17.046], [6.275, 6.992, 18.429], [1.071, 5.945, 21.172], [8.076, 4.568, 22.652], [9.816, 9.786, 20.697], [9.482, 3.663, 15.719], [2.723, 9.39, 15.303], [1.072, 7.375, 22.699], [1.125, 7.594, 15.137], [9.959, 9.096, 15.67], [2.026, 6.457, 13.866], [6.753, 8.098, 15.288], [7.82, 8.469, 18.992], [2.857, 8.184, 16.921], [7.173, 6.759, 14.143], [10.172, 2.645, 17.749], [2.916, 0.183, 17.04], [7.225, 4.755, 12.376], [6.225, 1.177, 17.194], [8.028, 1.817, 17.346]]}, "run_times": ["melt and quench of 2 cells with the learned potential PET-MAD, 64 runs (156 atoms): 2,020 to 5,730 s each on 4 vCPUs (AMD EPYC, Intel Xeon).", "r²SCAN relaxation, 128 runs (156 atoms): 102 to 724 s each on 16 vCPUs (AMD EPYC, Intel Xeon).", "HSE06 single point, 4 runs (156 atoms): 364 to 575 s each on 16 vCPUs (AMD EPYC)."]}